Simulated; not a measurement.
{"series": "On the (110) face of a rutile difluoride, a metal atom takes 1 HCOO in exchange for the surface's halide", "what_changes": "the compound", "about": "These values are gathered from the members' own records, and the series may have further members that aren't given here. A pair of members is compared in the methods that have both. The methods disagree on it if two put it in opposite orders, each by more than any stated margin, and it's otherwise too close to tell if one is within that margin. Signs are counted likewise. A percentage is null where the mean size is within the margin. Agreement between methods doesn't show that they're right.", "quantities": [{"quantity": "the energy to take up the last ligand from its acid, in eV", "methods_and_checks": ["A model of a step in thermal atomic layer etching. Materials and reagents are varied systematically, so this pair needn't be a known or workable etch. Each value is the energy of its equation's right side less the left, so a large positive one is a very unfavourable step. What isn't in square brackets is a gas. Each gas is the one written molecule, though some would condense or form dimers, as those of Al and Ga do strongly. Plane-wave PAW DFT, with no zero-point terms. Learned potentials proposed the structures, r²SCAN+rVV10 converged them, and any other method is a single point on those. RPBE has no dispersion term, so can put a state that dispersion binds, as it does a large adsorbed molecule, far too high. This sort missed our check against the temperatures at which chlorosilanes and TiCl₄ begin to etch fluoride powders, which tests only an order. Over 17 cases, the energy of an atom's whole removal from one flat face in r²SCAN+rVV10 put 28 of 38 like pairs (74%) in the measured order, where the mark was 75% and chance gives 50%. Those cases rest on seven slabs, and no other ligand or sort of surface was tested. With two or more ligands on the atom, one search alone can miss a far lower form. "], "members": [{"member": "MgF₂", "note": "[surface] + HCOOH → [Mg with 1 HCOO] + HF.", "r²SCAN+rVV10": -0.38, "HSE06-D3(BJ)": -0.38, "rev-vdW-DF2": -0.28, "RPBE": 0.1, "ωB97M-V": -0.42}, {"member": "NiF₂", "note": "[surface] + HCOOH → [Ni with 1 HCOO] + HF.", "r²SCAN+rVV10": -0.79, "HSE06-D3(BJ)": -0.67, "rev-vdW-DF2": -0.7, "RPBE": -0.21, "ωB97M-V": -0.81}, {"member": "ZnF₂", "note": "[surface] + HCOOH → [Zn with 1 HCOO] + HF.", "r²SCAN+rVV10": -0.61, "HSE06-D3(BJ)": -0.54, "rev-vdW-DF2": -0.49, "RPBE": -0.02, "ωB97M-V": -0.62}], "agreement": {"margin": 0.03, "all methods but RPBE": {"on_each_member's_sign": {"agree": 3, "disagree": 0}, "on_each_pair's_order": {"agree": 3, "disagree": 0}}, "all methods": {"on_each_member's_sign": {"agree": 1, "disagree": 1, "too_close_to_tell": 1}, "on_each_pair's_order": {"agree": 3, "disagree": 0}}, "HSE06-D3(BJ) against r²SCAN+rVV10": {"on_each_member's_sign": {"agree": 3, "disagree": 0}, "on_each_pair's_order": {"agree": 3, "disagree": 0}, "mean_difference": 0.0633, "mean_absolute_difference_as_percent_of_the_mean_size": 10.7, "mean_absolute_difference_in_changes_between_members_as_percent_of_their_mean_size": 29.3}, "rev-vdW-DF2 against r²SCAN+rVV10": {"on_each_member's_sign": {"agree": 3, "disagree": 0}, "on_each_pair's_order": {"agree": 3, "disagree": 0}, "mean_difference": 0.103, "mean_absolute_difference_as_percent_of_the_mean_size": 17.4, "mean_absolute_difference_in_changes_between_members_as_percent_of_their_mean_size": 7.3}, "ωB97M-V against r²SCAN+rVV10": {"on_each_member's_sign": {"agree": 3, "disagree": 0}, "on_each_pair's_order": {"agree": 3, "disagree": 0}, "mean_difference": -0.0233, "mean_absolute_difference_as_percent_of_the_mean_size": 3.9, "mean_absolute_difference_in_changes_between_members_as_percent_of_their_mean_size": 7.3}, "RPBE against r²SCAN+rVV10": {"on_each_member's_sign": {"agree": 1, "disagree": 1, "too_close_to_tell": 1}, "on_each_pair's_order": {"agree": 3, "disagree": 0}, "mean_difference": 0.55, "mean_absolute_difference_as_percent_of_the_mean_size": 92.7, "mean_absolute_difference_in_changes_between_members_as_percent_of_their_mean_size": 26.8}}}, {"quantity": "the energy for the atom to leave with its ligands, in eV", "methods_and_checks": ["A model of a step in thermal atomic layer etching. Materials and reagents are varied systematically, so this pair needn't be a known or workable etch. Each value is the energy of its equation's right side less the left, so a large positive one is a very unfavourable step. What isn't in square brackets is a gas. Each gas is the one written molecule, though some would condense or form dimers, as those of Al and Ga do strongly. Plane-wave PAW DFT, with no zero-point terms. Learned potentials proposed the structures, r²SCAN+rVV10 converged them, and any other method is a single point on those. RPBE has no dispersion term, so can put a state that dispersion binds, as it does a large adsorbed molecule, far too high. This sort missed our check against the temperatures at which chlorosilanes and TiCl₄ begin to etch fluoride powders, which tests only an order. Over 17 cases, the energy of an atom's whole removal from one flat face in r²SCAN+rVV10 put 28 of 38 like pairs (74%) in the measured order, where the mark was 75% and chance gives 50%. Those cases rest on seven slabs, and no other ligand or sort of surface was tested. With two or more ligands on the atom, one search alone can miss a far lower form. "], "members": [{"member": "MgF₂", "note": "[Mg with 1 HCOO] → [vacancy] + MgF(HCOO). In r²SCAN+rVV10 the vacancy can heal by 1.0 eV.", "r²SCAN+rVV10": 6.14, "HSE06-D3(BJ)": 5.87, "rev-vdW-DF2": 5.34, "RPBE": 3.95, "ωB97M-V": 5.95}, {"member": "NiF₂", "note": "[Ni with 1 HCOO] → [vacancy] + NiF(HCOO). In r²SCAN+rVV10 the vacancy can heal by 0.9 eV. HSE06-D3(BJ) is less sure here.", "r²SCAN+rVV10": 5.99, "HSE06-D3(BJ)": 5.43, "rev-vdW-DF2": 4.58, "RPBE": 2.81, "ωB97M-V": 5.97}, {"member": "ZnF₂", "note": "[Zn with 1 HCOO] → [vacancy] + ZnF(HCOO). In r²SCAN+rVV10 the vacancy can heal by 0.7 eV.", "r²SCAN+rVV10": 4.47, "HSE06-D3(BJ)": 3.95, "rev-vdW-DF2": 3.5, "RPBE": 1.83, "ωB97M-V": 4.29}], "agreement": {"margin": 0.03, "all methods but RPBE": {"on_each_member's_sign": {"agree": 3, "disagree": 0}, "on_each_pair's_order": {"agree": 2, "disagree": 0, "too_close_to_tell": 1}}, "all methods": {"on_each_member's_sign": {"agree": 3, "disagree": 0}, "on_each_pair's_order": {"agree": 2, "disagree": 0, "too_close_to_tell": 1}}, "HSE06-D3(BJ) against r²SCAN+rVV10": {"on_each_member's_sign": {"agree": 3, "disagree": 0}, "on_each_pair's_order": {"agree": 3, "disagree": 0}, "mean_difference": -0.45, "mean_absolute_difference_as_percent_of_the_mean_size": 8.1, "mean_absolute_difference_in_changes_between_members_as_percent_of_their_mean_size": 17.4}, "rev-vdW-DF2 against r²SCAN+rVV10": {"on_each_member's_sign": {"agree": 3, "disagree": 0}, "on_each_pair's_order": {"agree": 3, "disagree": 0}, "mean_difference": -1.06, "mean_absolute_difference_as_percent_of_the_mean_size": 19.2, "mean_absolute_difference_in_changes_between_members_as_percent_of_their_mean_size": 36.5}, "ωB97M-V against r²SCAN+rVV10": {"on_each_member's_sign": {"agree": 3, "disagree": 0}, "on_each_pair's_order": {"agree": 2, "disagree": 0, "too_close_to_tell": 1}, "mean_difference": -0.13, "mean_absolute_difference_as_percent_of_the_mean_size": 2.3, "mean_absolute_difference_in_changes_between_members_as_percent_of_their_mean_size": 10.2}, "RPBE against r²SCAN+rVV10": {"on_each_member's_sign": {"agree": 3, "disagree": 0}, "on_each_pair's_order": {"agree": 3, "disagree": 0}, "mean_difference": -2.67, "mean_absolute_difference_as_percent_of_the_mean_size": 48.3, "mean_absolute_difference_in_changes_between_members_as_percent_of_their_mean_size": 59.3}}}, {"quantity": "the energy of the whole removal from this site, in eV", "methods_and_checks": ["A model of a step in thermal atomic layer etching. Materials and reagents are varied systematically, so this pair needn't be a known or workable etch. Each value is the energy of its equation's right side less the left, so a large positive one is a very unfavourable step. What isn't in square brackets is a gas. Each gas is the one written molecule, though some would condense or form dimers, as those of Al and Ga do strongly. Plane-wave PAW DFT, with no zero-point terms. Learned potentials proposed the structures, r²SCAN+rVV10 converged them, and any other method is a single point on those. RPBE has no dispersion term, so can put a state that dispersion binds, as it does a large adsorbed molecule, far too high. This sort missed our check against the temperatures at which chlorosilanes and TiCl₄ begin to etch fluoride powders, which tests only an order. Over 17 cases, the energy of an atom's whole removal from one flat face in r²SCAN+rVV10 put 28 of 38 like pairs (74%) in the measured order, where the mark was 75% and chance gives 50%. Those cases rest on seven slabs, and no other ligand or sort of surface was tested. With two or more ligands on the atom, one search alone can miss a far lower form. "], "members": [{"member": "MgF₂", "note": "[surface] + HCOOH → [vacancy] + MgF(HCOO) + HF. In r²SCAN+rVV10 the vacancy can heal by 1.0 eV.", "r²SCAN+rVV10": 5.76, "HSE06-D3(BJ)": 5.49, "rev-vdW-DF2": 5.06, "RPBE": 4.05, "ωB97M-V": 5.52}, {"member": "NiF₂", "note": "[surface] + HCOOH → [vacancy] + NiF(HCOO) + HF. In r²SCAN+rVV10 the vacancy can heal by 0.9 eV. HSE06-D3(BJ) is less sure here.", "r²SCAN+rVV10": 5.2, "HSE06-D3(BJ)": 4.76, "rev-vdW-DF2": 3.88, "RPBE": 2.6, "ωB97M-V": 5.16}, {"member": "ZnF₂", "note": "[surface] + HCOOH → [vacancy] + ZnF(HCOO) + HF. In r²SCAN+rVV10 the vacancy can heal by 0.7 eV.", "r²SCAN+rVV10": 3.85, "HSE06-D3(BJ)": 3.41, "rev-vdW-DF2": 3.0, "RPBE": 1.81, "ωB97M-V": 3.67}], "agreement": {"margin": 0.03, "all methods but RPBE": {"on_each_member's_sign": {"agree": 3, "disagree": 0}, "on_each_pair's_order": {"agree": 3, "disagree": 0}}, "all methods": {"on_each_member's_sign": {"agree": 3, "disagree": 0}, "on_each_pair's_order": {"agree": 3, "disagree": 0}}, "HSE06-D3(BJ) against r²SCAN+rVV10": {"on_each_member's_sign": {"agree": 3, "disagree": 0}, "on_each_pair's_order": {"agree": 3, "disagree": 0}, "mean_difference": -0.383, "mean_absolute_difference_as_percent_of_the_mean_size": 7.8, "mean_absolute_difference_in_changes_between_members_as_percent_of_their_mean_size": 8.9}, "rev-vdW-DF2 against r²SCAN+rVV10": {"on_each_member's_sign": {"agree": 3, "disagree": 0}, "on_each_pair's_order": {"agree": 3, "disagree": 0}, "mean_difference": -0.957, "mean_absolute_difference_as_percent_of_the_mean_size": 19.4, "mean_absolute_difference_in_changes_between_members_as_percent_of_their_mean_size": 32.5}, "ωB97M-V against r²SCAN+rVV10": {"on_each_member's_sign": {"agree": 3, "disagree": 0}, "on_each_pair's_order": {"agree": 3, "disagree": 0}, "mean_difference": -0.153, "mean_absolute_difference_as_percent_of_the_mean_size": 3.1, "mean_absolute_difference_in_changes_between_members_as_percent_of_their_mean_size": 10.5}, "RPBE against r²SCAN+rVV10": {"on_each_member's_sign": {"agree": 3, "disagree": 0}, "on_each_pair's_order": {"agree": 3, "disagree": 0}, "mean_difference": -2.12, "mean_absolute_difference_as_percent_of_the_mean_size": 42.9, "mean_absolute_difference_in_changes_between_members_as_percent_of_their_mean_size": 46.6}}}, {"quantity": "the energy of the whole removal from the bulk crystal, in eV", "methods_and_checks": ["A model of a step in thermal atomic layer etching. Materials and reagents are varied systematically, so this pair needn't be a known or workable etch. Each value is the energy of its equation's right side less the left, so a large positive one is a very unfavourable step. What isn't in square brackets is a gas. Each gas is the one written molecule, though some would condense or form dimers, as those of Al and Ga do strongly. Plane-wave PAW DFT, with no zero-point terms. Learned potentials proposed the structures, r²SCAN+rVV10 converged them, and any other method is a single point on those. RPBE has no dispersion term, so can put a state that dispersion binds, as it does a large adsorbed molecule, far too high. This sort missed our check against the temperatures at which chlorosilanes and TiCl₄ begin to etch fluoride powders, which tests only an order. Over 17 cases, the energy of an atom's whole removal from one flat face in r²SCAN+rVV10 put 28 of 38 like pairs (74%) in the measured order, where the mark was 75% and chance gives 50%. Those cases rest on seven slabs, and no other ligand or sort of surface was tested. With two or more ligands on the atom, one search alone can miss a far lower form. "], "members": [{"member": "MgF₂", "note": "[Mg's share of the crystal] + HCOOH → MgF(HCOO) + HF.", "r²SCAN+rVV10": 3.92, "HSE06-D3(BJ)": 3.78, "rev-vdW-DF2": 3.45, "RPBE": 2.72, "ωB97M-V": 3.75}, {"member": "NiF₂", "note": "[Ni's share of the crystal] + HCOOH → NiF(HCOO) + HF.", "r²SCAN+rVV10": 3.24, "HSE06-D3(BJ)": 2.94, "rev-vdW-DF2": 2.36, "RPBE": 1.51, "ωB97M-V": 3.17}, {"member": "ZnF₂", "note": "[Zn's share of the crystal] + HCOOH → ZnF(HCOO) + HF.", "r²SCAN+rVV10": 2.68, "HSE06-D3(BJ)": 2.4, "rev-vdW-DF2": 2.08, "RPBE": 1.25, "ωB97M-V": 2.54}], "agreement": {"margin": 0.03, "all methods but RPBE": {"on_each_member's_sign": {"agree": 3, "disagree": 0}, "on_each_pair's_order": {"agree": 3, "disagree": 0}}, "all methods": {"on_each_member's_sign": {"agree": 3, "disagree": 0}, "on_each_pair's_order": {"agree": 3, "disagree": 0}}, "HSE06-D3(BJ) against r²SCAN+rVV10": {"on_each_member's_sign": {"agree": 3, "disagree": 0}, "on_each_pair's_order": {"agree": 3, "disagree": 0}, "mean_difference": -0.24, "mean_absolute_difference_as_percent_of_the_mean_size": 7.3, "mean_absolute_difference_in_changes_between_members_as_percent_of_their_mean_size": 12.9}, "rev-vdW-DF2 against r²SCAN+rVV10": {"on_each_member's_sign": {"agree": 3, "disagree": 0}, "on_each_pair's_order": {"agree": 3, "disagree": 0}, "mean_difference": -0.65, "mean_absolute_difference_as_percent_of_the_mean_size": 19.8, "mean_absolute_difference_in_changes_between_members_as_percent_of_their_mean_size": 33.1}, "ωB97M-V against r²SCAN+rVV10": {"on_each_member's_sign": {"agree": 3, "disagree": 0}, "on_each_pair's_order": {"agree": 3, "disagree": 0}, "mean_difference": -0.127, "mean_absolute_difference_as_percent_of_the_mean_size": 3.9, "mean_absolute_difference_in_changes_between_members_as_percent_of_their_mean_size": 8.1}, "RPBE against r²SCAN+rVV10": {"on_each_member's_sign": {"agree": 3, "disagree": 0}, "on_each_pair's_order": {"agree": 3, "disagree": 0}, "mean_difference": -1.45, "mean_absolute_difference_as_percent_of_the_mean_size": 44.3, "mean_absolute_difference_in_changes_between_members_as_percent_of_their_mean_size": 42.7}}}]}